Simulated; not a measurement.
{"formula": "CsLiCdO2", "space_group": "C2/m", "property": "spin–orbit splittings at the band edges", "method": {"name": "r²SCAN with spin–orbit coupling", "program": "dft", "known_error": "In our tests on 11 semiconductors with no atom heavier than tellurium, r²SCAN's split-off energies were typically 5% under the measured ones (in Carrier and Wei, arXiv:cond-mat/0403409), while its gaps are usually too narrow, and its spin splittings have had only one test against measurement (Sakano et al., arXiv:1205.3005)."}, "notes": ["The bands, and so the gap, were made self-consistent with spin–orbit coupling, with no atom moved.", "The crystal has an inversion, which with time reversal keeps every level twofold, so no band's spins are split.", "Coordinates of k are in the reciprocal axes of the conventional cell.", "The remaining notes are on the crystal's structure and ground state.", "The gap of an oxide of Zn, Cd, In or tetravalent Sn in r²SCAN is often half the real one."], "values": {"r²SCAN_gap_without_the_coupling_eV": 2.03, "r²SCAN_gap_with_the_coupling_eV": 2.03, "valence_top_at": "near k = (0.67, 0, 0)", "conduction_bottom_at": "Γ", "valence_spin_splitting_meV": 0, "valence_spin_splitting_coefficient_α_eV_Å": 0, "conduction_spin_splitting_meV": 0, "conduction_spin_splitting_coefficient_α_eV_Å": 0}, "structure": {"cell": {"a": 11.53, "b": 3.681, "c": 8.385, "beta": 101.5}, "sites": [["Cs", "4i", 0.1592, 0, 0.1459], ["Li", "4i", 0.1888, 0, 0.5443], ["Cd", "4i", 0.4526, 0, 0.326], ["O", "4i", 0.1325, 0, 0.7746], ["O", "4i", 0.3606, 0, 0.5512]], "relaxed_in": "r²SCAN", "starting_structure": "a calculated one from the Alexandria database"}, "ground_state": {"method": "r²SCAN", "program": "dft", "energy_above_hull_meV_per_atom": 1, "magnetic_order": "none"}, "notes_on_the_results": {"notes": ["Without the coupling, neither edge is a threefold level that lies clear of the other bands, so no split-off energy is given.", "The remaining notes are on the crystal's structure and ground state.", "The crystal's relaxation began in space group P-1 with 10 atoms in the primitive cell, and ended within 0.03 Å of the higher symmetry of space group C2/m."]}, "run_times": {"this_property": ["r²SCAN+SOC single point with band energies (10 atoms, 64 k-points, with a search for the band edges over many further k-points): 17 s on 16 vCPUs (Intel Xeon)."]}}